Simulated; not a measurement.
{"formula": "Ti3CrIr12", "space_group": "P4/mmm", "property": "altermagnetism and spin splitting", "method": {"name": "r²SCAN", "program": "dft", "known_error": "Its classing of a given order agreed with a second analysis for all 137 antiferromagnets in our tests, so it is as sure as the calculated order and structure."}, "notes": ["The values leave out spin–orbit coupling.", "The remaining notes are on the crystal's structure and ground state.", "r²SCAN puts the magnetic metals Cr, Fe and Co too low in energy beside many of their compounds, so one that has been made can seem unstable, most of all where that element is among its competing phases.", "r²SCAN can give a metal moments that are too large, or that the real one lacks, and can choose the wrong order."], "caution": "The crystal's structure or ground state is in some doubt; see the notes after the results.", "values": {"is_altermagnet": false, "largest_spin_moment_within_a_sphere_μB": 2.01}, "structure": {"cell": {"a": 3.837, "c": 15.371}, "sites": [["Ti", "1a", 0, 0, 0], ["Ti", "2g", 0, 0, 0.2491], ["Cr", "1b", 0, 0, 0.5], ["Ir", "1c", 0.5, 0.5, 0], ["Ir", "1d", 0.5, 0.5, 0.5], ["Ir", "2h", 0.5, 0.5, 0.252], ["Ir", "4i", 0, 0.5, 0.1261], ["Ir", "4i", 0, 0.5, 0.3785]], "relaxed_in": "r²SCAN", "starting_structure": "a calculated one from the Alexandria database"}, "ground_state": {"method": "r²SCAN", "program": "dft", "energy_above_hull_meV_per_atom": 5, "magnetic_order": "antiferromagnetic", "kind_of_order_is_decided_in_this_method": false}, "notes_on_the_results": {"notes": ["In the calculated order, spins are parallel out to 15.35 Å, and opposed in all of the Cr–Cr pairs at 15.37 Å and in none at 15.82 Å. The real crystal's pattern can be another.", "It isn't an altermagnet, since a translation takes one spin's atoms to the other's, which makes the two spins' bands the same at every k-point. None of the orders that were searched is one.", "The remaining notes are on the crystal's structure and ground state.", "The magnetic order is undecided, since the lowest states are too close to rank with confidence."]}}